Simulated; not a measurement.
{"formula": "Sr2Pd2ZnAl", "space_group": "Ibam", "property": "relaxed structure and formation energy", "method": {"name": "r²SCAN", "program": "dft", "known_error": "On alloys and other crystals with few anions or none in our tests, it missed measured formation enthalpies by 0.05 eV per atom and volumes by 1.5% on average. Its competing phases and elements may have used any of our builds. Put on one zero, their energies agreed within 0.13 meV per atom in nine of ten, but about one magnetic run in fifty ended in another state."}, "notes": ["A learned potential took the relaxation's first steps, and DFT finished it. No distortion of lower symmetry was looked for, except any that an order of spins or orbitals brings, so the crystal may be unstable against one.", "The hull is built from a list of measured and predicted phases of these elements, in the same method. Most of those were relaxed by a learned potential and then loosely by DFT, which in a few left the potential's cell as it was.", "In our tests the cohesive energies of 22 transition metals missed by 0.4 eV per atom on average, and a compound carries its elements' errors in proportion.", "The states at the Fermi level are averaged over about 0.1 eV.", "Our list of phases has no other structure of this formula, so none was compared."], "values": {"formation_energy_eV_per_atom": -0.584, "energy_above_hull_meV_per_atom": 42, "cohesive_energy_eV_per_atom": 3.39, "band_gap_eV": 0.0, "states_at_fermi_level_per_eV_per_atom": 0.51, "unenhanced_sommerfeld_coefficient_mJ_per_K2_per_mol_of_atoms": 1.21, "density_g_per_cm3": 5.53, "volume_Å3_per_atom": 24.04, "magnetic_order": "none", "dimensions_of_bonding": 3, "is_polar": false, "nearest_neighbours_Å": {"Pd–Al": 2.53, "Pd–Zn": 2.62, "Sr–Pd": 3.26}, "neighbours": {"Sr": "6 Pd at 3.26 to 3.90 Å, 2 Zn at 3.32 Å, 2 Al at 3.35 Å and 4 Sr at 4.00 Å", "Pd": "2 Al at 2.53 Å, 2 Zn at 2.62 Å and 5 Sr at 3.26 to 3.71 Å", "Zn": "4 Pd at 2.62 Å, 2 Zn at 3.07 Å, 2 Al at 3.08 Å and 4 Sr at 3.32 Å [distorted cuboctahedron]", "Al": "4 Pd at 2.53 Å, 2 Al at 3.07 Å, 2 Zn at 3.08 Å and 4 Sr at 3.35 Å [distorted cuboctahedron]"}, "lowest_mixture_of_other_formulas": [{"formula": "SrPdZn", "space_group": "P6_3/mmc", "share_of_atoms": 0.5, "formation_energy_eV_per_atom": -0.573, "structure_is_from": "Alexandria"}, {"formula": "Sr2Pd2Al", "space_group": "C2/c", "share_of_atoms": 0.278, "formation_energy_eV_per_atom": -0.692, "structure_is_by_analogy": true}, {"formula": "SrPdAl2", "space_group": "Cmcm", "share_of_atoms": 0.222, "formation_energy_eV_per_atom": -0.665, "structure_is_by_analogy": true}], "energy_above_that_mixture_meV_per_atom": 42}, "structure": {"cell": {"a": 6.168, "b": 15.216, "c": 6.149}, "sites": [["Sr", "8j", 0.2438, 0.1661, 0], ["Pd", "8j", 0.2382, 0.41, 0], ["Zn", "4a", 0, 0, 0.25], ["Al", "4b", 0.5, 0, 0.25]], "relaxed_in": "r²SCAN", "before_relaxation": {"source": "a calculated one from the Alexandria database", "space_group": "Ibam", "cell": {"a": 6.184, "b": 15.064, "c": 6.258}, "sites": [["Sr", "8j", 0.2421, 0.1671, 0], ["Pd", "8j", 0.2348, 0.4068, 0], ["Zn", "4a", 0, 0, 0.25], ["Al", "4b", 0.5, 0, 0.25]]}}, "notes_on_the_results": {"notes": ["The formation energy is relative to fcc Sr (ferromagnetic in r²SCAN, unlike the real metal; the moments lower that metal by about 8 meV per Sr atom), fcc Pd (ferromagnetic in r²SCAN, unlike the real metal; the moments lower that metal by about 10 meV per Pd atom), hcp Zn and fcc Al.", "The Sr₂Pd₂Al in the mixture lies 5 meV per atom below a measured form, which is in space group Fdd2 (COD 1561386).", "No lower state came from starting with parallel spins."]}, "run_times": {"relaxation_and_ground_state": ["The learned potential PET-MAD, first guess at the structure, which DFT may not use (12 atoms): 15 s on 4 vCPUs (AMD EPYC).", "r²SCAN single point, 4 runs (12 atoms): from 11 s (120 k-points, light settings) to 24 s (120 k-points, spin-polarised, light settings) on 4 vCPUs (AMD EPYC), summing to 73 s.", "r²SCAN single point (12 atoms, 320 k-points): 10 s on 16 vCPUs (AMD EPYC).", "r²SCAN relaxation, 2 runs (12 atoms, 5 steps): 12 s (147 k-points) and 20 s (320 k-points) on 16 vCPUs (AMD EPYC).", "r²SCAN single point with band energies (12 atoms, 147 k-points, bands at 169 k-points): 19 s on 16 vCPUs (AMD EPYC).", "Together these used 22 vCPU-minutes."]}}